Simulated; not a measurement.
{"formula": "Mg2ZnO3", "space_group": "Cc", "property": "second-order optical susceptibility", "method": {"name": "r²SCAN perturbation theory to third order, for the electrons at low frequency with the ions held", "program": "The DFT code, with our own scripts for the figures over directions", "known_error": "In our tests on 17 crystals with gaps over 1.5 eV in r²SCAN, a main entry was typically 15% from the one measured with infrared light and at worst 3 times it, in NaNO₂, and small entries were far rougher."}, "notes": ["The response has local fields but no excitons, and keeps r²SCAN's own gap, which is about 3.0 eV on its k-mesh, though a mesh can miss the band edges.", "d is half of χ⁽²⁾, in Voigt's notation with x along a, y along b and z normal to both. Symmetry, and Kleinman's at low frequency, gives the entries that aren't listed, and all change sign in the inverted crystal.", "A powder's d is Kurtz and Perry's root mean square over orientations, which ignores phase matching. The largest d is a size, without its sign.", "r²SCAN can make the gap of an oxide of Zn far too narrow and the electrons' response too large, as in our tests it made ZnO's d₃₃ three times what Zu et al. (arXiv:2304.14532) measured.", "The remaining notes are on the crystal's structure and ground state.", "The gap in r²SCAN is typically 20 to 30% too narrow, by our tests."], "caution": "The crystal's structure or ground state is in some doubt; see the notes after the results.", "values": {"powder_d_pm_per_V": 1.68, "largest_d_with_pump_and_harmonic_polarised_alike_pm_per_V": 2.46, "light_polarised_for_that_d": "along z", "d_pm_per_V": {"d33": 2.46, "d12": 1.61, "d11": -1.55, "d31": -1.16, "d32": -1.06, "d13": -0.01}, "refractive_indices_for_light_polarised": {"at θ = 67° from z and φ = 0° from x": 1.79, "along b": 1.79, "at θ = 23° from z and φ = 180° from x": 1.798}, "miller_ratio_pm_per_V": 0.155}, "structure": {"cell": {"a": 5.581, "b": 9.655, "c": 5.591, "beta": 109.63}, "sites": [["Mg", "4a", 0, 0.0829, 0], ["Mg", "4a", 0.0025, 0.251, 0.5004], ["Zn", "4a", 0.0031, 0.416, 0.0025], ["O", "4a", 0.3751, 0.0837, 0.1251], ["O", "4a", 0.3763, 0.2515, 0.6271], ["O", "4a", 0.3798, 0.4159, 0.1264]], "relaxed_in": "r²SCAN", "starting_structure": "a calculated one from the Alexandria database"}, "ground_state": {"method": "r²SCAN", "program": "dft", "energy_above_hull_meV_per_atom": 94, "magnetic_order": "none"}, "notes_on_the_results": {"notes": ["Miller's ratio is the powder's d over the cube of the mean linear susceptibility. The run bounds its own numerical error at 0.01 pm/V in an entry of d.", "The remaining notes are on the crystal's structure and ground state.", "Another structure of this formula, one from the Materials Project in space group P-3m1, lies 60 meV per atom below the crystal."]}, "run_times": {"this_property": ["r²SCAN DFPT Raman tensors and χ⁽²⁾ with their ground state (12 atoms, 3×3×3 k-mesh, 5×5×5 k-mesh for the density and further k-points of its own for the field's response): 84 s on 16 vCPUs (AMD EPYC)."]}}